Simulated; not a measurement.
{"formula": "NiGa2Te4", "space_group": "P1", "property": "magnetic ground state among collinear orders", "method": {"name": "r²SCAN+rVV10", "program": "dft", "known_error": "On metals of V to Ni other than oxides and halides in our tests, it told rightly whether a magnet has a net moment or is an antiferromagnet in 82 of 96, made strong magnets' net moments 14% too large on average, and gave moments to 13 of 22 that have no magnetic order. Its competing phases and elements may have used any of our builds. Put on one zero, their energies agreed within 0.13 meV per atom in nine of ten, but about one magnetic run in fifty ended in another state."}, "notes": ["The moments are spins alone, and a site's is that within a sphere whose radius is about 0.4 of its atom's shortest bond.", "A label such as Te4 counts that element's sites, in the structure's order.", "The values with spin–orbit coupling rest on a further run, with no atom moved and the spins started along c. All the others leave it out.", "Plain r²SCAN's moments in the antiferromagnetic metals that we tested were about right where the measured ones are large, but 1 to 2 μB too high where those are about 2 μB or less. Plain r²SCAN also gives moments, small or large, to many metals that have no magnetic order."], "caution": "Some of these results are doubtful; see the notes after them.", "values": {"magnetic_order": "antiferromagnetic", "kind_of_order_is_decided_in_this_method": true, "net_moment_μB_per_formula_unit": 0.0, "site_moments_μB": {"Ni": [1.13, -1.13], "Te4": [0.06, -0.06], "Te3": [0.05, -0.05], "Te1": [0.04, -0.04]}, "with_spin_orbit": {"sizes_of_spin_moments_μB": {"Ni": 1.11}}, "without_it_on_the_same_k_points": {"sizes_of_spin_moments_μB": {"Ni": 1.12}}, "list_of_orders_from_another_structure_or_filling": [{"order": "spins opposed in 1/4 of the Ni–Ni pairs at 5.86 Å and 3/4 at 7.15 Å", "energy_meV_per_magnetic_atom": -45}, {"order": "spins opposed in 3/4 of the Ni–Ni pairs at 5.86 Å and half at 7.15 Å", "energy_meV_per_magnetic_atom": -41}, {"order": "the ground state's order (spins opposed in half of the Ni–Ni pairs at 5.86 Å and half at 7.15 Å)", "energy_meV_per_magnetic_atom": -36}, {"order": "spins opposed in half of the Ni–Ni pairs at 5.86 Å and 3/4 at 7.15 Å", "energy_meV_per_magnetic_atom": -31}, {"order": "spins opposed in all of the Ni–Ni pairs at 5.86 Å and half at 7.15 Å", "energy_meV_per_magnetic_atom": -22}, {"order": "parallel spins", "energy_meV_per_magnetic_atom": 0}]}, "structure": {"cell": {"a": 5.762, "b": 5.912, "c": 7.106, "alpha": 67.05, "beta": 66.4, "gamma": 89.76}, "sites": [["Ni", "1a", 0, 0, 0], ["Ga", "1a", 0.4745, 0.4923, 0.0049], ["Ga", "1a", 0.7132, 0.2326, 0.5077], ["Te", "1a", 0.088, 0.6241, 0.2741], ["Te", "1a", 0.3238, 0.4018, 0.7314], ["Te", "1a", 0.5831, 0.0833, 0.2542], ["Te", "1a", 0.8735, 0.8634, 0.7526]], "relaxed_in": "r²SCAN+rVV10", "starting_structure": "a calculated one from the Alexandria database"}, "ground_state": {"method": "r²SCAN+rVV10", "program": "dft", "energy_above_hull_meV_per_atom": 74}, "notes_on_the_results": {"notes": ["By their coarse meshes of k-points, the list's energies can be several meV off.", "The runs in the list of orders had another structure, spin state or filling of the orbitals than the ground state, so their energies don't measure the coupling of its spins.", "The crystal's relaxation began in space group I-4 with 7 atoms in the primitive cell, and didn't keep that symmetry.", "Another structure of this formula, one built by analogy in space group Pnma, lies 6 meV per atom below the crystal.", "Spins are parallel out to 5.76 Å, and opposed in all of the Ni–Ni pairs at 5.91 Å and in all at 7.11 Å. The spins form alternating (011) layers, 5.2 Å apart.", "This is the lowest state found from ten collinear starts. The list's distances and energies, per Ni, are from rougher runs with fewer k-points, on the structure to which parallel spins first relaxed. With the two compared states relaxed and with the full k-points, this state lies 45 meV per Ni below parallel spins. The order that is lowest in the list ends 4.9 meV per Ni above this one. The list leaves out further states, from −22 up.", "Parallel spins gain 82 meV per Ni on leaving the crystal's symmetry, under which the electrons share a degenerate level's orbitals equally. That comes from filling some of those orbitals rather than others, together with the distortion, and mostly from the filling if the atoms hardly move. The comparison of the orders allows for it."]}}